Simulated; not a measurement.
{"property": "how strain changes a point defect's energies", "host": "zinc-blende ZnSe", "formula": "ZnSe", "defect": "Li on a site of Zn paired with a vacancy of Zn", "symbol": "Li_Zn–v_Zn", "method": "Plane-wave PAW DFT, in a supercell of 256 sites with one k-point away from Γ, Gaussian smearing of 0.01 eV and no symmetry, at 0 K and without vibrations, dispersion or spin–orbit coupling. Each charge starts from its own lowest site, structure and spin, which a search of many sites, rebonded shapes and random moves had found in r²SCAN and HSE06, without strain and with an older build. Other low shapes or spins were tried again here, and any that came lower was taken. HSE06 relaxed the atoms to 0.005 eV/Å without strain, and to 0.01 at each strain of the series. DD-r²SCAN and r²SCAN each moved the atoms again, without strain. Each method has its own lattice and elastic constants, and its cutoff's middle is 390 eV in HSE06, 450 eV in DD-r²SCAN and 450 eV in r²SCAN. DD-r²SCAN is a dielectric-dependent global hybrid on r²SCAN, whose 15.6% of exact exchange is the inverse of r²SCAN's optical permittivity. G₀W₀ gives only the slope of the host's gap, on r²SCAN's orbitals and lattice and among 6×6×6 k-points. Each relaxed cell was searched for lower electronic states, with an open shell's net spin held. A strained one starts from the unstrained structure and magnetic order, so another form may come lower under strain. Dipoles come from the stress less the perfect supercell's, averaged over the defect's own symmetry. Charged formation energies have Kumagai and Oba's correction, with r²SCAN's static permittivity and its slope in the strain. Their dipoles take the band edge's own slope, in place of the program's estimated offset.", "known_error": "Against measurements, and as a share of their mean size, HSE06 missed the volumes of 12 dopants in Si, Ge, GaAs and diamond by 20% on average, the pressure shifts of 16 levels in Si, Ge, GaAs and InP by 19%, and the traceless dipoles of 6 defects in Si and diamond by 26%, with every clear sign right. Most of those levels' shifts are largely the band's own. No other host was checked, and so no oxide or nitride.", "definitions": "Strain and stress are positive in tension. The conventional cell's a lies along x and its b in the plane of x and y, and tensors are listed as xx, yy, zz, yz, xz and xy. The elastic dipole is minus the formation energy's slope in the strain, with the atoms' chemical potentials fixed. The relaxation volume is that energy's slope in the pressure, where 1 Å³ is 6.24 meV/GPa. It's the crystal's change of volume at a fixed number of sites. An atom's listed neighbours are only its nearest, and may leave out bonds that are over about a tenth longer. So these volumes and the series leave out the new site that a vacancy's atom may take elsewhere, which its formation volume and enthalpy would include. A charged defect's values depend on where its electrons go, and have the Fermi level tied to the valence band's top unless they name the conduction band. Where a strain splits either edge, dipoles and slopes take its mean, while the series takes the highest valence state and the lowest conduction one. Under biaxial strain the crystal is a film on the named plane with a free face, and under uniaxial stress a bar along the named direction with free sides, both by linear elasticity. Slopes are for the printed orientation under each equivalent plane or direction. The series takes at each sign the one that lowers the energy most, as if the defect could turn. Each charge is oriented and turned by itself, so the difference of two charges' printed slopes needn't be a level's.", "notes": ["At the charge -2: In the search this pair lay above its separated parts at every Fermi level, so it isn't bound, and would last only while they can't move.", "At the charge -3: In the search this pair lay above its separated parts at every Fermi level, so it isn't bound, and would last only while they can't move.", "By the search it can also take the charge 0, at which it wasn't strained.", "At a biaxial strain of -2% in HSE06, the charge -2 may have changed its form, as an atom moved 0.50 Å.", "In HSE06 the correction for the charge's images gives +5 Å³ of the relaxation volume of the charge -3, which is less sure for that."], "host_crystal": {"space_group": "F-43m", "a_b_c_Å": {"HSE06": [5.701, 5.701, 5.701], "DD-r²SCAN": [5.664, 5.664, 5.664], "r²SCAN": [5.667, 5.667, 5.667]}, "volume_per_atom_Å3": {"HSE06": 23.16, "DD-r²SCAN": 22.71, "r²SCAN": 22.74}, "bulk_modulus_GPa": {"HSE06": 62, "DD-r²SCAN": 67, "r²SCAN": 65}, "elastic_constants_in_HSE06_GPa": {"C11": 87, "C12": 50, "C44": 40}, "band_gap_eV": {"HSE06": 2.34, "DD-r²SCAN": 2.82, "r²SCAN": 1.88}, "gap_under_pressure_meV_per_GPa": {"HSE06": 72.1, "DD-r²SCAN": 69.9, "r²SCAN": 65.6, "G₀W₀": 77.5}, "dipole_to_add_per_unit_charge_for_the_conduction_band_in_HSE06_eV": [4.5, 4.5, 4.5, 0.0, 0.0, 0.0]}, "states": [{"charge": -1, "net_spin_μB": 0, "structure_in_HSE06": {"point_group_within_0.04_Å": "m", "in_words": "One Li has 3 Se at 2.44 to 2.49 Å, and lies 0.15 Å from a site of Zn, which in the perfect crystal has 4 neighbours at a mean 2.47 Å. A site of Zn, which in the perfect crystal has 4 neighbours at a mean 2.47 Å, is empty, with 2 Se at 1.95 to 1.99 Å and 2 Se at 2.37 to 2.38 Å from its middle. The host's other largest moves are Se by 0.83 Å, Se by 0.81 Å and Zn by 0.54 Å.", "nearest_atoms_Å": ["Li -0.08 -1.42 -1.42", "Se 1.62 2.26 2.26", "Se 1.65 0.57 0.57", "Se -1.32 2.77 0.06", "Se -1.32 0.06 2.77", "Se -1.39 0.05 -2.85", "Se -1.39 -2.85 0.05", "Se 1.49 -2.80 -2.80", "Zn -0.30 4.55 4.55"]}, "Bader_charges_and_volumes_in_HSE06": "Li +0.88 e and 4.2 Å³; the perfect host's Se -0.86 e and 31.6 Å³; the perfect host's Zn +0.86 e and 14.7 Å³", "elastic_dipole_eV": {"HSE06": [2.1, -2.7, -2.7, -3.3, -0.5, -0.5], "DD-r²SCAN": [1.7, -3.3, -3.3, -3.8, -0.5, -0.5], "r²SCAN": [1.3, -3.7, -3.7, -3.8, -0.5, -0.5]}, "relaxation_volume_Å3": {"HSE06": -2.8, "DD-r²SCAN": -4.0, "r²SCAN": -4.9}, "relaxation_volume_with_the_Fermi_level_at_the_conduction_band_Å3": {"HSE06": -14.4, "DD-r²SCAN": -15.2, "r²SCAN": -15.4}, "slopes_of_the_formation_energy": {"meV_per_%_of_biaxial_strain": {"(0 0 1), (0 1 0)": {"HSE06": -25, "DD-r²SCAN": -23, "r²SCAN": -20}, "(1 0 0)": {"HSE06": 77, "DD-r²SCAN": 87, "r²SCAN": 89}}, "meV_per_%_of_strain_under_uniaxial_stress": {"[1 1 0], [1 0 1]": {"HSE06": -7, "DD-r²SCAN": -7, "r²SCAN": -5}, "[1 -1 0], [1 0 -1]": {"HSE06": -18, "DD-r²SCAN": -16, "r²SCAN": -14}, "[0 1 1]": {"HSE06": 72, "DD-r²SCAN": 82, "r²SCAN": 83}, "[0 1 -1]": {"HSE06": 5, "DD-r²SCAN": 6, "r²SCAN": 7}}}}, {"charge": -2, "net_spin_μB": 1, "structure_in_HSE06": {"point_group_within_0.04_Å": "m", "in_words": "One Li has 4 Se at 2.45 to 2.53 Å, and lies on a site of Zn, which in the perfect crystal has 4 neighbours at a mean 2.47 Å. A site of Zn, which in the perfect crystal has 4 neighbours at a mean 2.47 Å, is empty, with 3 Se at 2.31 to 2.33 Å and 1 Se at 2.63 Å from its middle. The largest moments, in μB, are 0.72 on Se.", "nearest_atoms_Å": ["Li 1.42 -0.07 1.42", "Se -2.73 1.44 -2.73", "Se -2.74 -1.27 -0.05", "Se -0.04 -1.27 -2.74", "Se 2.87 -1.40 -0.04", "Se -0.04 -1.40 2.87", "Se 0.09 1.61 0.09", "Se 2.82 1.50 2.82"]}, "Bader_charges_and_volumes_in_HSE06": "Li +0.87 e and 3.6 Å³", "elastic_dipole_eV": {"HSE06": [-3.5, -2.6, -3.5, -0.9, -1.9, -0.9], "DD-r²SCAN": [-4.1, -3.1, -4.1, -1.1, -2.1, -1.1], "r²SCAN": [-5.0, -3.7, -5.0, -1.1, -2.4, -1.1]}, "relaxation_volume_Å3": {"HSE06": -8.3, "DD-r²SCAN": -8.9, "r²SCAN": -11.2}, "relaxation_volume_with_the_Fermi_level_at_the_conduction_band_Å3": {"HSE06": -31.4, "DD-r²SCAN": -31.3, "r²SCAN": -32.2}, "slopes_of_the_formation_energy": {"meV_per_%_of_biaxial_strain": {"(0 0 1), (1 0 0)": {"HSE06": 21, "DD-r²SCAN": 23, "r²SCAN": 28}, "(0 1 0)": {"HSE06": 41, "DD-r²SCAN": 45, "r²SCAN": 57}}, "meV_per_%_of_strain_under_uniaxial_stress": {"[1 1 0], [0 1 1]": {"HSE06": 19, "DD-r²SCAN": 22, "r²SCAN": 25}, "[1 -1 0], [1 0 -1], [0 1 -1]": {"HSE06": 1, "DD-r²SCAN": 2, "r²SCAN": 4}, "[1 0 1]": {"HSE06": 39, "DD-r²SCAN": 43, "r²SCAN": 53}}}}, {"charge": -3, "net_spin_μB": 0, "structure_in_HSE06": {"point_group_within_0.04_Å": "m", "in_words": "One Li has 4 Se at 2.43 to 2.52 Å, and lies on a site of Zn, which in the perfect crystal has 4 neighbours at a mean 2.47 Å. A site of Zn, which in the perfect crystal has 4 neighbours at a mean 2.47 Å, is empty, with 4 Se at 2.30 to 2.35 Å from its middle.", "nearest_atoms_Å": ["Li -1.39 -0.04 1.39", "Se 0.07 -1.32 -0.07", "Se 2.74 -1.31 -2.74", "Se 0.03 1.40 -2.73", "Se 2.73 1.40 -0.03", "Se -0.02 1.47 2.88", "Se -2.88 1.47 0.02", "Se -2.89 -1.39 2.89"]}, "Bader_charges_and_volumes_in_HSE06": "Li +0.87 e and 3.7 Å³", "elastic_dipole_eV": {"HSE06": [-3.6, -3.2, -3.6, 0.0, 0.3, 0.0], "DD-r²SCAN": [-4.1, -3.7, -4.1, 0.0, 0.2, 0.0], "r²SCAN": [-4.4, -4.0, -4.4, 0.0, 0.3, 0.0]}, "relaxation_volume_Å3": {"HSE06": -9.0, "DD-r²SCAN": -9.4, "r²SCAN": -10.5}, "relaxation_volume_with_the_Fermi_level_at_the_conduction_band_Å3": {"HSE06": -43.6, "DD-r²SCAN": -43.0, "r²SCAN": -42.0}, "slopes_of_the_formation_energy": {"meV_per_%_of_biaxial_strain": {"(0 0 1), (1 0 0)": {"HSE06": 27, "DD-r²SCAN": 29, "r²SCAN": 32}, "(0 1 0)": {"HSE06": 36, "DD-r²SCAN": 38, "r²SCAN": 41}}, "meV_per_%_of_strain_under_uniaxial_stress": {"[1 1 0], [1 -1 0], [0 1 1], [0 1 -1]": {"HSE06": 13, "DD-r²SCAN": 15, "r²SCAN": 16}, "[1 0 -1]": {"HSE06": 20, "DD-r²SCAN": 22, "r²SCAN": 23}, "[1 0 1]": {"HSE06": 15, "DD-r²SCAN": 17, "r²SCAN": 18}}}}], "levels": [{"transition": "(-1/-2)", "above_the_valence_band_eV": {"HSE06": 1.21, "DD-r²SCAN": 1.15, "r²SCAN": 0.59}, "growth_of_its_distance_from_the_valence_band_meV_per_GPa": {"HSE06": -34, "DD-r²SCAN": -31, "r²SCAN": -39}, "growth_of_its_distance_from_the_conduction_band_meV_per_GPa": {"HSE06": 107, "DD-r²SCAN": 101, "r²SCAN": 105}}, {"transition": "(-2/-3)", "above_the_valence_band_eV": {"HSE06": 1.38, "DD-r²SCAN": 1.53, "r²SCAN": 1.03}, "growth_of_its_distance_from_the_valence_band_meV_per_GPa": {"HSE06": -4, "DD-r²SCAN": -3, "r²SCAN": 4}, "growth_of_its_distance_from_the_conduction_band_meV_per_GPa": {"HSE06": 76, "DD-r²SCAN": 73, "r²SCAN": 61}}], "agreement_of_the_methods": "Each of the defect's volumes and slopes has 3 methods. Of the 23 that aren't close to zero, they differ on the sign of 1 (the shift of (-2/-3) from the valence band), and their range is a median 18% of the largest size. They agree on the order of the charges' volumes.", "series_in_HSE06": {"hydrostatic_pressure": {"volume_change_%": [-1.5, 0.0, 1.5], "pressure_GPa": [0.97, 0.0, -0.9], "band_gap_eV": [2.405, 2.338, 2.271], "charge_-1": {"change_in_formation_energy_meV": [-29, 0, 6], "mean_distance_from_Li_to_its_3_nearest_Se_Å": [2.447, 2.455, 2.464], "mean_distance_from_an_empty_site_of_Zn_to_its_neighbours_Å": [2.141, 2.172, 2.205]}, "charge_-2": {"change_in_formation_energy_meV": [-62, 0, 39], "mean_distance_from_Li_to_its_4_nearest_Se_Å": [2.468, 2.489, 2.511], "mean_distance_from_an_empty_site_of_Zn_to_its_neighbours_Å": [2.349, 2.4, 2.452]}, "charge_-3": {"change_in_formation_energy_meV": [-67, 0, 43], "mean_distance_from_Li_to_its_4_nearest_Se_Å": [2.479, 2.5, 2.521], "mean_distance_from_an_empty_site_of_Zn_to_its_neighbours_Å": [2.292, 2.332, 2.375]}, "(-1/-2)_above_the_valence_band_eV": [1.175, 1.208, 1.241], "(-2/-3)_above_the_valence_band_eV": [1.376, 1.381, 1.385]}, "biaxial_strain_on_(0 0 1)_unless_another_is_named": {"strain_%": [-2.0, -1.0, 0.0, 1.0, 2.0], "stress_GPa": [-1.68, -0.82, 0.0, 0.77, 1.49], "volume_change_per_unit_strain": 0.85, "band_gap_eV": [2.349, 2.346, 2.338, 2.247, 2.16], "rise_of_the_valence_top_beyond_its_mean_slope_meV": [60, 28, 0, 51, 98], "what_spin–orbit_coupling_would_add_to_that_rise_meV": [1, 0, 0, -23, -39], "charge_-1": {"plane": ["(1 0 0)", "(1 0 0)", null, "(0 0 1)", "(0 0 1)"], "change_in_formation_energy_meV": [-259, -116, 0, -83, -176], "mean_distance_from_Li_to_its_3_nearest_Se_Å": [2.46, 2.455, 2.455, 2.461, 2.469], "mean_distance_from_an_empty_site_of_Zn_to_its_neighbours_Å": [2.163, 2.167, 2.172, 2.197, 2.223]}, "charge_-2": {"plane": ["(0 1 0)", "(0 1 0)", null, "(0 0 1)", "(0 0 1)"], "change_in_formation_energy_meV": [-261, -110, 0, -90, -189], "mean_distance_from_Li_to_its_4_nearest_Se_Å": [2.518, 2.482, 2.489, 2.503, 2.515], "mean_distance_from_an_empty_site_of_Zn_to_its_neighbours_Å": [2.265, 2.369, 2.4, 2.429, 2.458]}, "charge_-3": {"plane": ["(0 1 0)", "(0 1 0)", null, "(0 0 1)", "(0 0 1)"], "change_in_formation_energy_meV": [-283, -130, 0, -134, -272], "mean_distance_from_Li_to_its_4_nearest_Se_Å": [2.479, 2.489, 2.5, 2.513, 2.526], "mean_distance_from_an_empty_site_of_Zn_to_its_neighbours_Å": [2.295, 2.313, 2.332, 2.358, 2.384]}, "(-1/-2)_above_the_valence_band_eV": [1.206, 1.214, 1.208, 1.2, 1.194], "(-2/-3)_above_the_valence_band_eV": [1.358, 1.361, 1.381, 1.337, 1.298]}, "uniaxial_stress_along_[1 1 0]_unless_another_is_named": {"strain_%": [-1.0, 0.0, 1.0], "stress_GPa": [-0.81, 0.0, 0.78], "volume_change_per_unit_strain": 0.43, "band_gap_eV": [2.31, 2.338, 2.292], "rise_of_the_valence_top_beyond_its_mean_slope_meV": [45, 0, 26], "what_spin–orbit_coupling_would_add_to_that_rise_meV": [-20, 0, -5], "charge_-1": {"direction": ["[0 1 1]", null, "[1 -1 0]"], "change_in_formation_energy_meV": [-123, 0, -48], "mean_distance_from_Li_to_its_3_nearest_Se_Å": [2.46, 2.455, 2.461], "mean_distance_from_an_empty_site_of_Zn_to_its_neighbours_Å": [2.177, 2.172, 2.186]}, "charge_-2": {"direction": ["[1 0 1]", null, "[1 -1 0]"], "change_in_formation_energy_meV": [-136, 0, -53], "mean_distance_from_Li_to_its_4_nearest_Se_Å": [2.488, 2.489, 2.497], "mean_distance_from_an_empty_site_of_Zn_to_its_neighbours_Å": [2.38, 2.4, 2.411]}, "charge_-3": {"direction": ["[1 0 -1]", null, "[1 1 0]"], "change_in_formation_energy_meV": [-159, 0, -65], "mean_distance_from_Li_to_its_4_nearest_Se_Å": [2.495, 2.5, 2.506], "mean_distance_from_an_empty_site_of_Zn_to_its_neighbours_Å": [2.323, 2.332, 2.347]}, "(-1/-2)_above_the_valence_band_eV": [1.195, 1.208, 1.203], "(-2/-3)_above_the_valence_band_eV": [1.358, 1.381, 1.369]}}, "run_times": ["r²SCAN relaxation and search for lower states of the perfect supercell, in the DFT code (256 atoms): 343 s on 32 vCPUs (Intel Xeon).", "r²SCAN relaxation, in the DFT code, 2 runs (255 atoms): 519 to 765 s each on 16 vCPUs (Intel Xeon 6975P-C, Intel Xeon Platinum 8488C).", "HSE06 relaxation and search for lower states of the perfect supercell, in the DFT code (256 atoms): 89 s on one H100.", "HSE06 relaxation and search for lower states, in the DFT code, 3 runs (255 atoms): 103 to 109 s each on one H100.", "HSE06 relaxations and searches for lower states under strain of the perfect supercell, in the DFT code, 9 runs (256 atoms): 170 to 339 s each on one H100.", "HSE06 relaxations and searches for lower states under strain, in the DFT code, 3 runs (255 atoms): 743 to 859 s each on one H100.", "r²SCAN relaxation, in the DFT code, 2 runs (255 atoms): 472 to 964 s each on 32 vCPUs (AMD EPYC 9755).", "DD-r²SCAN relaxation and search for lower states of the perfect supercell, in the DFT code (256 atoms): 132 s on one H100.", "DD-r²SCAN relaxation and search for lower states, in the DFT code, 3 runs (255 atoms): 139 to 155 s each on one H100.", "r²SCAN relaxation and search for lower states, in the DFT code, 3 runs (255 atoms): 580 to 813 s each on 32 vCPUs (AMD EPYC 9755, Intel Xeon 6975P-C)."]}